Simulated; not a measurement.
{"formula": "Rb2MgTlSb2", "space_group": "Ibam", "property": "band gap", "method": {"name": "HSE06, without phonons or spin–orbit coupling, but for the values that name the coupling", "program": "dft", "known_error": "In our tests HSE06 closed several narrow gaps, of up to 0.3 eV, and an optical one of 0.75 eV. A zero can also be false where the real crystal has a lower symmetry."}, "values": {"band_gap_eV": 0.0, "band_gap_with_spin_orbit_eV": 0.0}, "structure": {"cell": {"a": 7.196, "b": 16.639, "c": 7.157}, "sites": [["Rb", "8j", 0.2298, 0.3286, 0], ["Mg", "4a", 0, 0, 0.25], ["Tl", "4b", 0.5, 0, 0.25], ["Sb", "8j", 0.2251, 0.1002, 0]], "relaxed_in": "r²SCAN+rVV10", "starting_structure": "a calculated one from the Alexandria database"}, "ground_state": {"method": "r²SCAN+rVV10", "program": "dft", "energy_above_hull_meV_per_atom": 30, "band_gap_eV": 0.0, "band_gap_with_spin_orbit_eV": 0.0, "magnetic_order": "none"}, "notes_on_the_results": {"notes": ["When HSE06 is made self-consistent with spin–orbit coupling, there is still no gap."]}, "run_times": {"this_property": ["HSE06 single point with band energies (12 atoms, 32 k-points, bands at 5 k-points): 37 s on 16 vCPUs (Intel Xeon).", "r²SCAN+SOC single point with band energies (12 atoms, 64 k-points, with a search for the band edges over many further k-points): 18 s on 16 vCPUs (Intel Xeon).", "HSE06+SOC single point with band energies (12 atoms, 32 k-points, bands at 1 k-point): 2.9 min on 32 vCPUs (Intel Xeon).", "r²SCAN single point (12 atoms, 32 k-points): 14 s on 4 vCPUs (Intel Xeon).", "r²SCAN single point (12 atoms, 200 k-points): 18 s on 16 vCPUs (Intel Xeon).", "r²SCAN single point with band energies (12 atoms, 120 k-points, bands at 108 k-points): 35 s on 16 vCPUs (Intel Xeon).", "Together these used 2.0 vCPU-hours."]}}